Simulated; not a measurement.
{"subject": "Diffusion of one Rh adatom on Zr(0001)", "series": ["Adatoms on Zr(0001), in which the adatom changes", "Rh adatoms on metals' close-packed faces, in which the substrate's metal changes"], "substrate": "The cell has Zr₆₄ and one adatom, in 12.74 × 12.74 Å at 60°, and is 22.8 Å high. It was cut from the hcp crystal (a = 3.185 Å in PBEsol, and r²SCAN+rVV10's c/a of 1.589), with close-packed rows along x, and its lowest 32 atoms are held. The clean slab was relaxed in each semilocal method, also from one random shake, which found nothing lower by over 0.02 eV. No other reconstruction was tried, whatever the real face does.", "method": {"PBEsol": "Plane-wave PAW in the DFT code, with a cutoff of 420 eV (the middle of a smooth one), 3 × 3 k-points centred on Γ, Gaussian smearing of 0.15 eV extrapolated to zero, and a dipole correction. Sites and saddles were run without spin, unless a test of each found a lower magnetic state. Each site and saddle is converged to 0.03 eV/Å on DFT's own forces, and each saddle's DFT curvature along its path is negative or nearly zero, unless a doubt says otherwise. Forces had an SCF tolerance of 1e-6 eV an atom, which is looser than the default. Each energy had the default, and the program's search for lower electronic states. In a magnetic slab that search keeps the order of the slab's moments.", "r²SCAN+rVV10": "Converged in the same way at its own lattice constant (+1.5%), with a cutoff of 450 eV. Its points began at PBEsol's, and it had no search of its own for other sites or paths.", "RPBE": "Converged in the same way at its own lattice constant (+2.4%), with a cutoff of 420 eV. Its points began at PBEsol's, and it had no search of its own for other sites or paths.", "search": "The learned potential PET-MAD-S v1.6.0 and then PET-OMAD-S v1.0.0, corrected to this case's 16 PBEsol points, proposed the structures. From 6 unlike places it found 1 site and traced 1 path between sites, and 1 exchange with one surface atom, of which DFT followed the lowest if it came within about 0.6 eV of the hops. Every energy here is DFT's, but which sites a saddle joins, and the stability of each point in other directions, rest on that corrected potential. An exchange that DFT didn't follow can still end far below the adatom's lowest site.", "left_out": "The energies have no zero-point or thermal part, and no spin–orbit coupling. The cell is neutral, and the surface has no defects but those named."}, "known_errors": ["Against 87 measured barriers on flat faces, mostly of metals, r²SCAN+rVV10's median error is 26% (0.08 eV), more often too high than too low, which misses our mark of 20%. Between cases that share an adatom or a substrate and differ by over 0.1 eV, it has the right order in 169 of 186 pairs, with a mean error of 47% of the mean difference. The measurements have errors too, and those of different laboratories sometimes differ severalfold. On the 67 that all three have, the median errors are 25% in r²SCAN+rVV10, 26% in PBEsol and 19% in RPBE.", "Against 26 measured adsorption energies of metal atoms, nearly all on metals, r²SCAN+rVV10's median error is 26% (0.53 eV; always guessing the measured median gives 15%), and it binds too strongly in 21. That misses our mark of 10%.", "A harder search from other starts, begun on another potential, was made for 24 random cases of this sort. It changed none of 31 barriers by over 0.03 eV, and 2 more had a value in only one of the searches. Rearranged structures are only met by chance, and it met one over 0.1 eV below the usual search's lowest in 1 of those cases. In one its lowest site was 1.6 eV (20%) higher.", "In 15 random cases on flat metals, two more layers with a finer k-mesh and more vacuum changed barriers by a mean of 0.01 eV (2% of their mean size) and at most 0.03 eV, and adsorption energies by a mean of 0.04 eV (1% or less of their mean size) and at most 0.14 eV. In 1 case the larger cell gave no barrier. In one more the two cells' lowest sites were unlike structures, 2.8 eV apart.", "In 11 random cases on flat metals, a wider cell changed barriers by a mean of 0.01 eV (3% of their mean size) and at most 0.07 eV, and adsorption energies by a mean of 0.04 eV (1% of their mean size) and at most 0.11 eV. In one more the two cells' lowest sites were unlike structures, 1.1 eV apart."], "meanings": "An adsorption energy is from the clean slab and the free atom, and is negative where the atom binds. A barrier for hopping is the highest saddle on the lowest route that was found from the adatom's lowest site to a copy of it, less that site's energy. A structure counts as rearranged, and not as a site, if an atom of the slab has left its place, or if the adatom lies over 2 Å below where it would touch the slab from above (by covalent radii).", "doubts": ["Some of these results are doubtful; see the notes after them."], "energies_eV": {"barrier for hopping, in the easiest direction": {"PBEsol": 0.423, "r²SCAN+rVV10": 0.396, "RPBE": 0.351}, "adsorption energy": {"PBEsol": -7.492, "r²SCAN+rVV10": -6.53, "RPBE": -6.152}, "adsorption energy in the rearranged structure": {"PBEsol": -7.761}}, "agreement_between_methods": ["The barrier for hopping spans 0.072 eV among these 3 methods, or 18% of their mean size.", "The adsorption energy spans 1.340 eV among these 3 methods, or 20% of their mean size.", "They agree on the sign of each energy that more than one of them gives."], "rates_per_second": {"about": "At 25, 100, 250 and 400 °C, for crossing one copy of that saddle from the site that its barrier counts from, by transition-state theory with no tunnelling or recrossing. Every method takes PBEsol's prefactors, which treat the adatom alone, on a held slab, as a quantum harmonic oscillator. The prefactors haven't been checked against measurements, and an error of 0.1 eV in a barrier changes a rate 49-fold at 25 °C and 5.6-fold at 400 °C.", "hopping, in the easiest direction": {"prefactor": "2.9e12, 2.9e12, 2.9e12, 2.9e12 (from vibrations of 2.7, 2.7 and 5.8 THz at the site, and 2.6 and 5.6 THz across the saddle)", "PBEsol": "2.1e5, 5.7e6, 2.5e8, 2.0e9", "r²SCAN+rVV10": "5.9e5, 1.3e7, 4.5e8, 3.2e9", "RPBE": "3.4e6, 5.3e7, 1.2e9, 6.8e9", "fastest_over_slowest": "16, 9.4, 4.9, 3.5"}}, "routes_in_PBEsol": {"barrier for hopping, in the easiest direction": "Routes of this height span the whole plane. On the corrected potential one of them has 1 move, of 3.2 Å, and advances by (-3.2, 0.0) Å."}, "sites_and_saddles_in_PBEsol": {"lowest site": {"place": "an fcc hollow (above no atom of the second layer)", "nearest_neighbours_A": "3 Zr at 2.51", "height_over_the_clean_slab's_outermost_atom_A": 1.68, "most_displaced_atom_of_the_slab": "Zr, by 0.10 Å", "adatom's_Hirshfeld_moment_muB": 0.0, "change_in_the_work_function_eV": -0.02, "atoms_around_the_adatom_A": "Rh 0.00 0.00 0.00; Zr 0.00 -1.83 -1.72; Zr -1.58 0.91 -1.72; Zr 1.59 0.91 -1.72; Zr 0.00 3.63 -1.61; Zr -3.15 -1.82 -1.61; Zr 3.15 -1.82 -1.61"}, "saddle of the hop": {"energy_over_the_lowest_site_eV": 0.423, "place": "0.3 Å from an hcp hollow (above an atom of the second layer)", "nearest_neighbours_A": "1 Zr at 2.46, 2 Zr at 2.57", "height_over_the_clean_slab's_outermost_atom_A": 1.75, "most_displaced_atom_of_the_slab": "Zr, by 0.15 Å", "adatom's_Hirshfeld_moment_muB": 0.0, "change_in_the_work_function_eV": -0.01, "adatom's_rough_share_of_the_motion_along_the_path": 0.67, "atoms_around_the_adatom_A": "Rh 0.00 0.00 0.00; Zr 0.00 1.57 -1.90; Zr -1.53 -1.21 -1.67; Zr 1.53 -1.21 -1.67; Zr -3.17 1.55 -1.64; Zr 3.18 1.56 -1.64"}, "rearranged structure": {"energy_over_the_lowest_site_eV": -0.269, "place": "beneath the surface", "nearest_neighbours_A": "1 Zr at 2.52, 2 Zr at 2.57, 2 Zr at 2.70, 2 Zr at 3.02", "height_over_the_clean_slab's_outermost_atom_A": -0.47, "most_displaced_atom_of_the_slab": "Zr, by 1.45 Å, with its neighbours 1 Rh at 2.52, 2 Zr at 2.96, 2 Zr at 3.08, 1 Zr at 3.22 Å", "adatom's_Hirshfeld_moment_muB": 0.0, "change_in_the_work_function_eV": -0.25, "atoms_around_the_adatom_A": "Rh 0.00 0.00 0.00; Zr 0.00 -1.89 1.66; Zr 1.64 1.91 0.52; Zr -1.64 1.91 0.52; Zr -1.66 -0.11 -2.13; Zr 1.66 -0.11 -2.13; Zr -2.73 -1.21 0.42; Zr 2.74 -1.20 0.42; Zr 0.00 -2.65 -1.47; Zr 0.00 2.59 -1.91"}}, "clean_surface": {"work_function_eV": {"PBEsol": 4.28, "r²SCAN+rVV10": 4.06, "RPBE": 4.03}, "top_layer's_d_band_centre_from_the_Fermi_level_eV": {"PBEsol": {"Zr": 1.35}}, "largest_Hirshfeld_moment_of_an_atom_muB": {"PBEsol": 0.0, "r²SCAN+rVV10": 1.06, "RPBE": 0.62}}, "free_atom": {"moment_muB": {"PBEsol": 3.0, "r²SCAN+rVV10": 3.0, "RPBE": 3.0}}, "notes_on_the_results": {"doubts": ["The search met a structure in which the atom has gone beneath the surface, or displaced or reacted with its atoms, and which is 0.27 eV lower in PBEsol. So any barriers are those of a metastable adatom, and the barrier to that structure, which wasn't calculated, may be lower.", "For the lowest site, saddle of the hop and clean slab, the program warned in RPBE that it couldn't confirm the electronic state as the lowest.", "The clean slab is magnetic in r²SCAN+rVV10 (up to 1.06 μB on an atom) and RPBE (up to 0.62 μB on an atom), but not in PBEsol. That magnetism may be an error of the functional, which its values then carry."]}, "run_times": ["r²SCAN+rVV10 relaxation of a bulk metal in the DFT code (2 atoms): 15 s on 8 vCPUs (AMD EPYC).", "r²SCAN+rVV10 relaxation of a clean slab (64 atoms): 4,417 s on 16 vCPUs (AMD EPYC).", "PBEsol relaxation of a bulk metal in the DFT code (2 atoms): 10 s on 8 vCPUs (AMD EPYC).", "PBEsol relaxation of a clean slab, 2 runs (64 atoms): 70 to 541 s each on 16 vCPUs (AMD EPYC).", "search for sites and paths on the learned potential PET-MAD-S v1.6.0 (65 atoms): 102 s on 8 vCPUs (Intel Xeon).", "PBEsol single points that steer the search in the DFT code, 4 runs (65 atoms): 13 to 24 s each on one H100.", "search for sites and paths on the learned potential PET-OMAD-S v1.0.0, corrected to the DFT points so far, 3 runs (65 atoms): 103 to 134 s each on 8 vCPUs (Intel Xeon).", "PBEsol points that settle a minimum, and its search for lower states, in the DFT code, 2 runs (65 atoms): 33 to 60 s each on one H100.", "PBEsol points that settle a saddle, and its search for lower states, in the DFT code (65 atoms): 37 s on one H100.", "PBEsol single point of a clean slab, with the search for lower states, in the DFT code (64 atoms): 431 s on 16 vCPUs (AMD EPYC).", "PBEsol states of a free atom in the DFT code (1 atoms): 15 s on 8 vCPUs (AMD EPYC).", "PBEsol single points for the adatom's vibrations in the DFT code, 2 runs (65 atoms): 26 to 28 s each on one H100.", "r²SCAN+rVV10 single point of a clean slab, with the search for lower states, in the DFT code (64 atoms): 990 s on 16 vCPUs (AMD EPYC).", "r²SCAN+rVV10 states of a free atom in the DFT code (1 atoms): 35 s on 8 vCPUs (AMD EPYC).", "r²SCAN+rVV10 points that settle a minimum, and its search for lower states, in the DFT code (65 atoms): 73 s on one H100.", "r²SCAN+rVV10 points that settle a saddle, and its search for lower states, in the DFT code (65 atoms): 103 s on one H100.", "RPBE relaxation of a bulk metal in the DFT code (2 atoms): 9 s on 8 vCPUs (AMD EPYC).", "RPBE relaxation of a clean slab, 2 runs (64 atoms): 153 to 916 s each on 16 vCPUs (Intel Xeon).", "RPBE single point of a clean slab, with the search for lower states, in the DFT code (64 atoms): 1,692 s on 16 vCPUs (Intel Xeon).", "RPBE states of a free atom in the DFT code (1 atoms): 13 s on 8 vCPUs (AMD EPYC).", "RPBE points that settle a minimum, and its search for lower states, in the DFT code (65 atoms): 52 s on one H100.", "RPBE points that settle a saddle, and its search for lower states, in the DFT code (65 atoms): 70 s on one H100."]}